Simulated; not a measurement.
{"formula": "CoTi3S6", "space_group": "P-31c", "property": "orbital make-up of the electronic states", "method": {"name": "r²SCAN, with Löwdin's projections of the states", "program": "our DFT code", "known_error": "In our tests on 61 crystals, our DFT code and VASP agreed within 0.05 eV on a centre and 1 point on a share nine times in ten, but another choice of orbitals often changes a share by 10 to 60% of itself, and typically moves a centre by 0.1 eV, or by 0.3 for an early metal's d and 0.7 for a metal's p."}, "notes": ["Our DFT code projects the states on free atoms' orbitals, made orthogonal by Löwdin's method, and our own script averages over energy, so counts and shares are approximate.", "A shell's centre is the mean energy of the middle 80% of its filled states, over all its element's atoms, and its marks are the means around their 10% and 90% points. Its count includes its share of the bonds, so a formally empty shell has one too.", "Energies are from the Fermi level, and states are counted down to −12 eV, or −17 for Ti 3d and S 3p. A shell may have gaps between its marks, so its centre is a mean and needn't be a level. Weight in a distant band can pull a mark far out, and the centre too.", "Densities of states are of both spins, and are converged to about 5%, except beside narrow peaks and in dips. Those at the Fermi level are averaged over about 0.1 eV, so beside a steep edge they take in its tail.", "The rest of the states lies in shells that aren't named, such as most elements' outer s, or in no orbital, as between the atoms. Most metals' empty p shells aren't projected on, so their neighbours' counts and shares take in part of that weight.", "The remaining notes are on the crystal's structure and ground state.", "Without a U, r²SCAN can turn an insulating sulfide or selenide with moments into a metal, as r²SCAN did GaV₄S₈ in our tests, though most such metals had no gap in HSE06 either.", "r²SCAN can give a metal moments that are too large, or that the real one lacks, and can choose the wrong order."], "caution": "The crystal's structure or ground state is in some doubt; see the notes after the results.", "values": {"filled_shells": {"Co 3d": {"electrons_per_atom": 7.7, "centre_eV": -2.12, "lower_mark_eV": -4.8, "upper_mark_eV": -0.8}, "Ti 3d": {"electrons_per_atom": 2.7, "centre_eV": -3.51, "lower_mark_eV": null, "upper_mark_eV": -0.6}, "S 3p": {"electrons_per_atom": 4.6, "centre_eV": -4.02, "lower_mark_eV": -5.9, "upper_mark_eV": -1.9}}, "states_at_the_fermi_level_per_eV_per_atom": 0.38, "mean_states_per_eV_per_atom_in_ranges_from_the_fermi_level": {"−1.5 to 0 eV": 0.42, "−0.3 to 0 eV": 0.28, "0 to 0.3 eV": 0.5, "0 to 1.5 eV": 0.86}, "shares_at_the_fermi_level_percent": {"Ti 3d": 73, "S 3p": 14, "Co 3d": 9, "the rest": 5}, "states_at_the_fermi_level_per_eV_per_atom_of_its_element": {"Co 3d": 0.33, "Ti 3d": 0.93, "S 3p": 0.087}}, "structure": {"cell": {"a": 5.902, "c": 11.38}, "sites": [["Co", "2c", "1/3", "2/3", 0.25], ["Ti", "2b", 0, 0, 0], ["Ti", "4f", "1/3", "2/3", 0.5034], ["S", "12i", 0.0038, 0.3351, 0.1262]], "relaxed_in": "r²SCAN", "starting_structure": "a calculated one from the Open Quantum Materials Database"}, "ground_state": {"method": "r²SCAN", "program": "our DFT code", "energy_above_hull_meV_per_atom": 0, "magnetic_order": "antiferromagnetic", "kind_of_order_is_decided_in_this_method": false}, "notes_on_the_results": {"notes": ["Part of Ti 3d lies far down, among the s bands, which pull its lower mark down to −8.5 eV, so that isn't given as a value.", "Within 1.5 eV of the Fermi level the density of states, per eV and atom and averaged over about 0.1 eV, is highest (1.60) at +1.30 eV. Within 1.5 eV of the Fermi level it is lowest (0.066) at −0.45 eV.", "The remaining notes are on the crystal's structure and ground state.", "The magnetic order is undecided, since the lowest states are too close to rank with confidence."]}, "run_times": {"this_property": ["Our DFT code, r²SCAN single point with density of states (40 atoms, 72 k-points, 462-point k-mesh for the density of states, spin-polarised): 7.2 min on 16 vCPUs (AMD EPYC)."]}}